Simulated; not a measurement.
{"formula": "PdHfF6", "space_group": "Fm-3m", "property": "altermagnetism and spin splitting", "method": {"name": "r²SCAN", "program": "dft", "known_error": "Its classing of a given order agreed with a second analysis for all 137 antiferromagnets in our tests, so it is as sure as the calculated order and structure."}, "notes": ["In the calculated order, spins are opposed in half of the Pd–Pd pairs at 5.89 Å and in all at 8.32 Å. The real crystal's pattern can be another.", "The values leave out spin–orbit coupling.", "The remaining notes are on the crystal's structure and ground state.", "With spin–orbit coupling a gap in r²SCAN is usually too narrow, so it needn't be nearer the real one than the gap without.", "r²SCAN can choose the wrong magnetic order, or give one to a crystal that really has none."], "caution": "The crystal's structure or ground state is in some doubt; see the notes after the results.", "structure": {"cell": {"a": 8.324}, "sites": [["Pd", "4a", 0, 0, 0], ["Hf", "4b", 0.5, 0.5, 0.5], ["F", "24e", 0.26, 0, 0]], "relaxed_in": "r²SCAN", "starting_structure": "a calculated one from the Open Quantum Materials Database"}, "values": {"is_altermagnet": false, "largest_spin_moment_within_a_sphere_μB": 1.48}, "ground_state": {"method": "r²SCAN", "program": "dft", "energy_above_hull_meV_per_atom": 44, "magnetic_order": "antiferromagnetic"}, "notes_on_the_results": {"notes": ["It isn't an altermagnet, since a translation takes one spin's atoms to the other's, which makes the two spins' bands the same at every k-point. None of the orders that were searched is one.", "The remaining notes are on the crystal's structure and ground state.", "Another structure of this formula, one built by analogy in space group R-3, lies 8 meV per atom below the crystal.", "Without a U, the gap in r²SCAN of a compound with moments on an open d shell can be several times too narrow."]}}